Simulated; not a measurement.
{"conductor": "Ti (hcp)", "boundary": "Σ7 (21-30)[0001] symmetric tilt boundary", "disorientation_deg": 21.8, "series": ["The resistance of grain boundaries in Ti (hcp): symmetric tilt about [0001]", "The resistance of grain boundaries in Ti (hcp): twins by 180° about the boundary's normal", "The resistance of the Σ7 (21-30)[0001] symmetric tilt boundary in hcp conductors"], "method": "Landauer transmission at zero bias between two semi-infinite perfect crystals, from plane-wave PAW DFT in our DFT code, in r²SCAN, PBEsol and LDA, all on one structure. The junction's potential comes from a slab of 115 atoms, with about 15 Å or more of each crystal, k-points that span 38 Å or more, a Gaussian smearing of 0.1 eV and no search for lower electronic states. Each crystal's potential comes from a bulk run of its own. The plane waves fade out smoothly around 360 eV in r²SCAN, 330 eV in PBEsol and 360 eV in LDA. The conductance per area, G, is averaged over the electrons' energies at 300 K, with the atoms at rest, and is summed over 495 inequivalent k-points in r²SCAN, which the program refined. With G₁ and G₂ the perfect crystals' ballistic conductances, the specific resistance is 1/G − (1/G₁ + 1/G₂)/2, a formula that takes the arriving electrons' directions to be randomised. G is both spins' sum, as if they mixed freely in the crystals. 1 fΩ m² is 10⁻¹⁵ Ω m². In r²SCAN, PBEsol and LDA we left out the program's second self-consistent run, at 300 K and on refined k-points.", "structure_found_by": "The clean boundary is flat, ordered and at 0 K. 25,407 trials on interatomic potentials, ranked by the learned potential PET-MAD, proposed its forms. r²SCAN relaxed the best in a periodic bicrystal, whose boundaries are about 14 Å apart, and this is the lowest that ended soundly, or the simplest that ties with it. It was then set between two perfect crystals at r²SCAN's lattice, which were held at the offset of that bicrystal's grains, and r²SCAN relaxed the 25 Å between them again, in a slab with about 7 Å or more of each.", "tests": "On 15 ordered grain boundaries in 11 conductors, 25 Å of each crystal in the slab changed the resistance by at most 0.5%. Relaxing a region about 10 Å thicker around each of those boundaries changed its resistance by at most 2%. As a second code, SIESTA with TBtrans repeated 200 of our smaller ordered boundaries in PBEsol, on the same structures and by the same formula. Of those, 95 had a guest, and 183 were drawn at random. It gave no result on 2 more. Our DFT code's whole resistance differed from SIESTA's by a median 1.3%, and by at most 20%.", "lab_check": "This method missed its lab check. As a share of what measured polycrystals show for each boundary crossed, which is itself uncertain by up to twofold, the median resistance of clean coincidence boundaries was about 90% in Al, 20% in Cu and 20% in Ni. Against less certain measurements it was about 50% in Au and 80% in Mo. Aluminium's coherent twin resisted 9 times as much as in its one measurement, in each of two programs. Earlier studies by this method missed too, as real boundaries in bulk metals resisted more than the calculated ones.", "doubts": ["Some of these results are doubtful; see the notes after them."], "results": {"r²SCAN": {"specific_resistance_fOhm_m2": 3.39, "conductance_per_fOhm_m2": 0.1985, "perfect_crystal's_ballistic_conductance_per_fOhm_m2": 0.606, "percent_of_channels_reflected": 67.2, "specific_resistance_by_spin_fOhm_m2": {"up": 5.7, "down": 8.07}, "program's_estimate_of_the_k_sum's_error_in_the_conductance_percent": 0.8}, "PBEsol": {"specific_resistance_fOhm_m2": 2.39, "conductance_per_fOhm_m2": 0.2518, "perfect_crystal's_ballistic_conductance_per_fOhm_m2": 0.632, "percent_of_channels_reflected": 60.2, "specific_resistance_by_spin_fOhm_m2": {"up": 4.8, "down": 4.81}, "program's_estimate_of_the_k_sum's_error_in_the_conductance_percent": 0.9}, "LDA": {"specific_resistance_fOhm_m2": 2.23, "conductance_per_fOhm_m2": 0.2635, "perfect_crystal's_ballistic_conductance_per_fOhm_m2": 0.638, "percent_of_channels_reflected": 58.7, "specific_resistance_by_spin_fOhm_m2": {"up": 4.44, "down": 4.44}, "program's_estimate_of_the_k_sum's_error_in_the_conductance_percent": 0.8}}, "range_across_methods_as_percent_of_their_mean": 43.4, "resistivity_that_one_such_boundary_across_a_line_every_10_nm_would_add_uOhm_cm": {"r²SCAN": 33.9, "PBEsol": 23.9, "LDA": 22.3}, "copper_calculated_likewise": {"boundary": "Σ5 (210)[001] symmetric tilt boundary", "specific_resistance_fOhm_m2": {"r²SCAN": 0.142, "PBEsol": 0.14, "LAK": 0.146}, "this_boundary's_over_that": {"r²SCAN": 24, "PBEsol": 17}}, "the_boundary": {"about": "In r²SCAN, for the clean boundary in the periodic bicrystal. A bond joins atoms within 3.52 Å. An atom is disturbed if its neighbours lie, as a root mean square, over a tenth of the shortest bond from their places in either grain. The grains are distorted even in their middles, so the bicrystal's two boundaries interact. ", "lattice_constants_A": [2.936, 2.936, 4.638], "energy_J_m2": 0.486, "excess_volume_A3_per_A2": -0.04, "repeat's_area_A2": 36.0, "the_boundary's_plane_is": "a mirror", "disturbed_atoms_per_nm2": 47.2, "net_bonds_missing_per_nm2": 0.0, "shortest_distances_A": {"bicrystal": {"Ti–Ti": 2.61}, "bulk": {"Ti–Ti": 2.87}}}, "its_electrons": {"method": "r²SCAN", "percent_reflected_at_0.15_eV_below_the_Fermi_level_at_it_and_0.15_eV_above": [66, 67, 70], "least_and_most_moment_muB": {"Ti": [-0.66, 0.65]}}, "structure": {"repeat_in_the_plane_A": [[4.6383, 0.0, 0.0], [0.0, 7.7672, 0.0]], "lower_crystal": {"fills_the_heights_below_A": 1.183, "vectors_A": [[4.6383, 0.0, 0.0], [0.0, 7.7672, 0.0], [0.0, -2.774, 0.9609]], "atoms_A": [["Ti", 1.16, 4.438, 6.308], ["Ti", 3.479, 6.103, 6.628]]}, "atoms_between_A": [["Ti", 1.16, 2.776, 1.483], ["Ti", 3.479, 4.434, 1.849], ["Ti", 1.16, -0.002, 2.467], ["Ti", 3.479, 1.673, 2.766], ["Ti", 1.16, 4.999, 3.453], ["Ti", 3.479, 6.661, 3.754], ["Ti", 1.16, 2.227, 4.335], ["Ti", 3.479, 3.873, 4.773], ["Ti", 1.16, 7.217, 5.358], ["Ti", 3.479, 1.137, 5.628], ["Ti", 1.16, 4.455, 6.375], ["Ti", 3.479, 6.106, 6.643], ["Ti", 1.16, 1.703, 7.168], ["Ti", 3.479, 3.319, 7.758], ["Ti", 1.16, 6.683, 8.238], ["Ti", 3.479, 0.598, 8.442], ["Ti", 1.16, 3.958, 9.354], ["Ti", 3.479, 5.538, 9.555], ["Ti", 1.16, 1.241, 9.898], ["Ti", 3.479, 2.798, 10.914], ["Ti", 1.16, 6.336, 11.081], ["Ti", 3.479, 0.083, 11.19], ["Ti", 1.16, 3.883, 12.423], ["Ti", 3.479, 5.276, 12.474], ["Ti", 1.16, 1.281, 12.553], ["Ti", 3.479, 2.711, 13.897], ["Ti", 1.16, 6.373, 13.897], ["Ti", 3.479, 7.777, 13.897], ["Ti", 1.16, 1.281, 15.242], ["Ti", 3.479, 5.276, 15.32], ["Ti", 1.16, 3.883, 15.371], ["Ti", 3.479, 0.083, 16.605], ["Ti", 1.16, 6.336, 16.713], ["Ti", 3.479, 2.798, 16.88], ["Ti", 1.16, 1.241, 17.896], ["Ti", 3.479, 5.538, 18.239], ["Ti", 1.16, 3.958, 18.44], ["Ti", 3.479, 0.598, 19.353], ["Ti", 1.16, 6.683, 19.556], ["Ti", 3.479, 3.319, 20.036], ["Ti", 1.16, 1.703, 20.626], ["Ti", 3.479, 6.106, 21.151], ["Ti", 1.16, 4.455, 21.419], ["Ti", 3.479, 1.137, 22.167], ["Ti", 1.16, 7.217, 22.436], ["Ti", 3.479, 3.873, 23.021], ["Ti", 1.16, 2.227, 23.46], ["Ti", 3.479, 6.661, 24.04], ["Ti", 1.16, 4.999, 24.342], ["Ti", 3.479, 1.673, 25.028], ["Ti", 1.16, -0.002, 25.328], ["Ti", 3.479, 4.434, 25.945], ["Ti", 1.16, 2.776, 26.311]], "upper_crystal": {"fills_the_heights_above_A": 26.611, "vectors_A": [[-4.6383, 0.0, 0.0], [0.0, -7.7672, 0.0], [0.0, 2.774, 0.9609]], "atoms_A": [["Ti", 3.479, 3.329, 20.205], ["Ti", 1.16, 1.664, 20.525]]}}, "notes_on_the_results": {"doubts": ["Few or none of the search's random starts led straight to this form, so a lower one may well exist.", "The bicrystal in which it was searched was distorted even in its grains' middles, so thicker grains may have another form.", "In PBEsol and LDA: the program warned of lost moment."]}, "run_times": ["r²SCAN relaxation between two leads, in our DFT code (83 atoms): 581 s on 32 vCPUs (Intel Xeon).", "r²SCAN transmission in our DFT code (115 atoms): 186 s on one H100.", "PBEsol transmission in our DFT code (115 atoms): 156 s on one H100.", "LDA transmission in our DFT code (115 atoms): 118 s on one H100."]}